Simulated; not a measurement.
{"step": "SiCl3CH3* → CH3* + SiCl3*", "face": "NiSi₂(111)", "about": "Part of a network of reactions for the thermal atomic layer deposition of NiSi2 on itself. The slab was cut from the crystal at rev-vdW-DF2's lattice (a = 5.437 Å), and is 10.9 Å thick, with its lowest 50% of atoms held and Si outermost. In rev-vdW-DF2 it had the lowest surface energy of 18 endings of 9 low-index faces that aren't polar, each in its smallest cell, at chemical potentials midway between those of the film's equilibria with its two neighbouring solids. In rev-vdW-DF2's tests of this slab with Cl, CO and an adatom, a finer k-mesh than the energies' moved an energy of adsorption by up to 0.02 eV (2.5%), a wider cell (where the site was the same) by 0.009 eV (1.1%), and more held layers by 0.01 eV (1.2%), where the percentages are of those energies' mean size.", "method": "Plane-wave PAW DFT in our DFT code. rev-vdW-DF2 made the structures and vibrations, from starts that learned potentials proposed, and r²SCAN+rVV10, optB88-vdW and RPBE are single points on those structures. optB88-vdW is close kin to rev-vdW-DF2, so their agreement shows little, and RPBE has no dispersion, so it binds large fragments too weakly. A star marks what is adsorbed. Each fragment is alone in its cell on a clean face, where a film that grows is crowded and rough. Energies are electronic, with no zero-point energy unless they say so. The slab is Ni36Si72, with its lowest 54 atoms held, in a cell of 1.15 nm² by 30 Å, with a dipole correction. Its k-mesh is 2×2 shifted for structures and 3×3 shifted for energies, which are extrapolated from a Gaussian smearing of 0.2 eV. Each energy had a search for lower electronic states. rev-vdW-DF2's also tested for a magnet, and the other methods have spin only where it found one. Wavenumbers are with the slab held still, so by the reduced mass the stretch of a bond to one of its atoms is too low, by up to about half where that atom is much the lighter. Reactants and products are each at their lowest found, and apart, from runs that aren't among those timed here. For a metal complex that any cycle doses, a whole silane, H2, O2, O3 and N2O, that is only among the forms in which it lands from the gas. Free molecules and solids were relaxed in rev-vdW-DF2 too, in cells and meshes of their own, and each method has one cutoff for them and the slab. Atoms count as bonded within 1.22 times the sum of their covalent radii plus 0.1 Å, and hollows of different stacking aren't told apart.", "search": "The learned potential PET-MAD began 36 scans and 80 guesses with the bonds half made, and refined the lowest, which it also tried at 24 other places. Another learned potential climbed from 32 copies of the lowest tops. DFT tried 4 of the lowest paths, and a lower one may exist. Moves between sites and conformers are taken to be faster than the step. One calculator jumped between all these structures, which is the likely cause of any warning on its trajectory's energy.", "known_errors": ["Against 15 barriers of small molecules on Ru, Rh, Ir and NiAl, derived from measurements (three are those of functionals that match molecular beams, one of them RPBE), the mean absolute error was 0.41 eV (46% of the mean size) in rev-vdW-DF2, 0.50 (55%) in r²SCAN+rVV10, 0.35 (39%) in optB88-vdW and 0.16 (18%) in RPBE. On average rev-vdW-DF2 put the 7 from the gas 0.56 eV (77%) too low, the 5 splittings on the surface 0.29 eV (31%) too low and the 3 recombinations 0.28 eV (22%) too high. In rev-vdW-DF2, 29 differences between them of over 0.2 eV (0.87 on average) were 58% off, and 86% had the right sign. So rev-vdW-DF2 missed our pass mark (0.2 eV and 25%, with differences under 50% off and 85% right in sign). RPBE met it. Trends between faces are barely tested. No measured case had a halogen, a precursor or a large ligand, or was on Mo or a silicide.", "A random 162 steps were searched again on PET-MAD alone, about three times as hard and from another seed. In rev-vdW-DF2 its top was over 0.1 eV lower (about 14% of a typical barrier) in 24, and that much higher in 11. Only 10 of the lower ones were converged saddles that lead to the products, and those were at most 0.5 eV lower.", "As a test of the program alone, VASP made r²SCAN+rVV10 single points on the same structures for 1099 steps of smaller fragments without spin. Its barriers differed from our DFT code's by a mean 0.004 eV (0.6% of their mean size), and by at most 0.03."], "outcome": "The top is a saddle that was converged on DFT's forces, with a negative curvature along its mode. DFT relaxations from its two sides gave the structures before and after it. Those could stop at 0.05 eV/Å, so either may be a shelf and no true minimum.", "top_above_the_reactants_eV": {"rev-vdW-DF2": 1.82, "r²SCAN+rVV10": 1.88, "optB88-vdW": 1.86, "RPBE": 1.64, "range": "0.24 eV, 13% of their mean size (0.06 eV without RPBE)"}, "top_above_the_free_molecule_eV": {"rev-vdW-DF2": 1.41, "r²SCAN+rVV10": 1.46, "optB88-vdW": 1.33, "RPBE": 1.86, "range": "0.53 eV, 35% of their mean size (0.13 eV without RPBE)", "signs": "agree"}, "reaction_energy_eV": {"rev-vdW-DF2": -0.78, "r²SCAN+rVV10": -0.94, "optB88-vdW": -0.77, "RPBE": -0.48, "range": "0.46 eV, 62% of their mean size (0.17 eV without RPBE)", "signs": "agree"}, "rates": {"about": "By transition-state theory, at kT/h over the highest in free energy of the top and the two sides, with no tunnelling, diffusion or count of equivalent paths. Where two fragments meet, a constant is per site, and is to be multiplied by both coverages. The adsorbate's atoms vibrate harmonically on a rigid slab, with imaginary modes and those under 50 cm⁻¹ raised to that, which understates the entropy of what is loosely bound.", "°C": [200, 300, 400], "forward": {"rev-vdW-DF2_zero_point_change_to_the_top_eV": -0.05, "rev-vdW-DF2_prefactor_over_the_top_at_300_°C_per_s": "5.9e+12", "log10_rate_constant_per_s": {"rev-vdW-DF2": [-6.1, -2.8, -0.4], "r²SCAN+rVV10": [-6.8, -3.3, -0.9], "optB88-vdW": [-6.5, -3.1, -0.7], "RPBE": [-4.2, -1.2, 0.9], "range": [2.6, 2.1, 1.8], "range_without_RPBE": [0.7, 0.5, 0.5]}}, "backward": {"rev-vdW-DF2_zero_point_change_to_the_top_eV": -0.04, "rev-vdW-DF2_prefactor_over_the_top_at_300_°C_per_s": "2.3e+13", "log10_rate_constant_per_s": {"rev-vdW-DF2": [-14.0, -9.2, -5.8], "r²SCAN+rVV10": [-16.4, -11.2, -7.5], "optB88-vdW": [-14.3, -9.4, -6.0], "RPBE": [-8.9, -5.0, -2.2], "range": [7.5, 6.2, 5.3], "range_without_RPBE": [2.4, 2.0, 1.7]}}, "from_the_gas": {"about": "Of an ideal gas that is trapped at every collision, and then either leaves or takes this step, on 15 sites a nm².", "collisions_per_site_and_s_at_10_Pa": [6600.0, 6000.0, 5500.0], "log10_chance_per_collision": {"rev-vdW-DF2": [-18.4, -15.7, -13.7], "r²SCAN+rVV10": [-18.9, -16.1, -14.0], "optB88-vdW": [-17.6, -15.0, -13.1], "RPBE": [-23.2, -19.6, -17.0], "range": [5.6, 4.6, 3.9], "range_without_RPBE": [1.3, 1.1, 0.9]}}}, "in_rev-vdW-DF2": {"apart": {"SiCl3CH3*": "no bond to the slab", "CH3*": "C to 1 Si", "SiCl3*": "Si to 1 Si"}, "along_the_path": {"before": {"eV_against_the_top_on_the_structures_mesh": -1.83, "parting_C1–Si5_Å": 1.85, "bonded": "no bond to the slab"}, "top": {"eV_against_the_top_on_the_structures_mesh": 0.0, "parting_C1–Si5_Å": 2.57, "bonded": "C to 1 Si"}, "after": {"eV_against_the_top_on_the_structures_mesh": -2.48, "parting_C1–Si5_Å": 4.34, "bonded": "C to 1 Si; Si to 1 Si"}}, "at_the_top": {"bonds_to_the_slab_Å": {"C1–Si(s)": [2.04]}, "own_bonds_Å": {"C1–H2": 1.09, "C1–H3": 1.1, "C1–H4": 1.1, "Si5–Cl6": 2.07, "Si5–Cl7": 2.08, "Si5–Cl8": 2.07}, "bader_charge_e": -0.4, "bader_charges_e": {"C1": -0.58, "H2": 0.06, "H3": 0.05, "H4": 0.06, "Si5": 2.14, "Cl6": -0.7, "Cl7": -0.71, "Cl8": -0.71}, "work_function_eV": {"clean": 4.74, "with_it": 4.93}, "moment_of_the_cell_μB": 0.57, "largest_move_of_a_slab_atom_Å": 0.05, "wavenumbers_cm-1": "238i 5 9 10 35 46 84 146 154 178 202 206 245 408 530 536 865 885 930 1320 1346 2922 3069 3095", "structure_Å": "C1 0.00 0.00 2.02; H2 -0.08 1.01 2.43; H3 -0.93 -0.59 2.01; H4 0.91 -0.55 2.28; Si5 -0.58 -0.81 4.39; Cl6 0.36 -0.05 6.07; Cl7 -0.19 -2.84 4.27; Cl8 -2.63 -0.55 4.58; Si(s) 0.17 0.21 0.01"}}, "notes": ["SiCl3CH3* is taken as it lands from the gas, with no full bond from its Si to the slab. A form with one may be much lower, and may be the one in which it lands on another face.", "In RPBE the reactant lies above the free molecule at this structure, so that method's rates here mean little."], "run_times": ["a search for a fragment's poses with the learned potential PET-MAD (116 atoms): 631 s on 16 vCPUs (AMD EPYC).", "a search for a step's saddles with the learned potential PET-MAD (116 atoms): 5,399 s on 16 vCPUs (AMD EPYC).", "rev-vdW-DF2 search for a saddle and its ends in our DFT code, with the learned potential PET-MAD choosing the steps, 2 runs (116 atoms): 900 to 1,626 s each on 16 vCPUs (AMD EPYC).", "rev-vdW-DF2 relaxation of a slab in our DFT code (108 atoms): 33 s on 16 vCPUs (AMD EPYC).", "rev-vdW-DF2 single point on a slab in our DFT code, with a search for lower electronic states, 3 runs (108 to 116 atoms): 26 to 1,002 s each on 16 vCPUs (AMD EPYC).", "r²SCAN+rVV10 single point on a slab in our DFT code, with a search for lower electronic states (108 atoms): 154 s on 16 vCPUs (AMD EPYC).", "optB88-vdW single point on a slab in our DFT code, with a search for lower electronic states (108 atoms): 47 s on 16 vCPUs (AMD EPYC).", "RPBE single point on a slab in our DFT code, with a search for lower electronic states (108 atoms): 34 s on 16 vCPUs (AMD EPYC).", "searches for saddles and their ends with a learned potential, and not DFT (116 atoms): 22 s on one shared H100.", "r²SCAN+rVV10 single point on a slab in our DFT code, with a search for lower electronic states (116 atoms): 245 s on 32 vCPUs (AMD EPYC).", "optB88-vdW single point on a slab in our DFT code, with a search for lower electronic states (116 atoms): 660 s on 32 vCPUs (Intel Xeon).", "RPBE single point on a slab in our DFT code, with a search for lower electronic states (116 atoms): 188 s on 32 vCPUs (AMD EPYC).", "rev-vdW-DF2 force constants of an adsorbate by finite differences in our DFT code, 2 runs (116 atoms): 654 to 1,192 s each on 16 vCPUs (Intel Xeon)."]}